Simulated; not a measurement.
{"formula": "ZnAs", "space_group": "Pbca", "property": "refractive index and optical absorption", "method": {"name": "r²SCAN by independent particles, moved to HSE06's gap, without excitons, local fields, phonons or spin–orbit coupling", "program": "dft", "known_error": "In our tests on 54 crystals with direct gaps over 1.2 eV, it missed the refractive index measured below the gap by 3% on average, while Abbe numbers were about a quarter too high, and absorption near the edge was often only half the measured."}, "notes": ["Local fields, which are strong in a molecule or a molecular ion, would lower the index most along its bonds, and can halve the birefringence.", "Coordinates of k are in the reciprocal axes of the conventional cell."], "caution": "Some of these results are doubtful; see the notes after them.", "values": {"refractive_index_at_long_wavelengths": 3.86, "electronic_permittivity": 14.9, "refractive_index_at_589_nm": 4.71, "refractive_index_at_589_nm_by_polarisation": {"along a": 5.07, "along b": 4.71, "along c": 4.32}, "birefringence_at_long_wavelengths": 0.324, "birefringence_at_589_nm": 0.753, "abbe_number": null, "onset_of_direct_absorption_at_1_per_μm_eV": 1.4, "onset_above_band_gap_eV": 0.5, "onset_of_direct_absorption_at_10_per_μm_eV": 1.87, "direct_absorption_at_589_nm_per_μm": 14, "efficiency_of_an_ideal_solar_cell_0.5_μm_thick_by_direct_absorption_percent": 18.2}, "structure": {"cell": {"a": 5.676, "b": 7.24, "c": 7.563}, "sites": [["Zn", "8c", 0.0361, 0.1149, 0.1333], ["As", "8c", 0.1367, 0.5738, 0.8991]], "relaxed_in": "r²SCAN", "starting_structure": "a measured one from the Crystallography Open Database"}, "ground_state": {"method": "r²SCAN", "program": "dft", "energy_above_hull_meV_per_atom": 23, "magnetic_order": "none"}, "notes_on_the_results": {"notes": ["Every transition is moved up by 0.37 eV, which makes the least direct gap 1.39 eV, as in HSE06. The band gap in HSE06 is 0.90 eV, and without phonons nothing is absorbed between the two.", "The transition across r²SCAN's least direct gap, at a point near k = (0.47, 0, 0), is weak: its Kane energy 2|p|²/m is 0.32 eV, as a mean over polarisations (0.95 along a, 0.00 along b and 0.00 along c). The first transition at that point whose mean Kane energy is 1 eV or more lies 0.08 eV higher.", "Some polarisation reaches 1 per μm at 1.39 eV, and at 1.63 eV all of them do, a spread of 0.24 eV. By axis, it is first reached at 1.63 eV along a, 1.39 eV along b and 1.40 eV along c.", "Up to 8 eV, the mean ε₂, smoothed, has a peak of 24 at 3.1 eV.", "Light of 589 nm lies above the direct gap, so the index there is the real part of a complex one, which we haven't tested and which can change fast with the wavelength. The mean index rises by 0.4237 from 656 to 486 nm, for an Abbe number of 8.8, which doesn't count, since the crystal absorbs at or near those wavelengths.", "Sunlight (AM1.5G) offers 52.1 mA/cm² above the band gap of 0.90 eV, of which a film 500 nm thick on a mirror, with no reflection at its front, absorbs 32.6 by direct transitions. With only the radiative loss of a perfect absorber with that gap, a film's efficiency would be 18.2%. With so indirect a gap a real film also absorbs with a phonon's help, as silicon does, and could be far more efficient.", "The onsets share the error of HSE06's gap. In our tests on 27 semiconductors to which it gave under 1 eV, HSE06 missed the measured gap by 0.2 eV on average.", "The remaining notes are on the crystal's structure and ground state.", "At its size, the gap in r²SCAN is typically 20 to 40% too narrow, by our tests, and can be under half the real one."]}, "run_times": {"this_property": ["HSE06 single point with band energies (16 atoms, 54 k-points, bands at 7 k-points): 54 s on 16 vCPUs (AMD EPYC).", "r²SCAN single point with independent-particle optics, 2 runs (16 atoms, 120 k-points): 37 s (1 k-point for the optics, 23 empty bands) and 14 min (61 empty bands) on 4 vCPUs (AMD EPYC).", "Together these used 73 vCPU-minutes."]}}